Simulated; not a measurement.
{"formula": "V4GaSiC2", "space_group": "P-6m2", "property": "Bader charges", "method": {"name": "r²SCAN, with Bader's analysis of the density", "program": "our DFT code", "known_error": "In our tests on over 100 crystals, our DFT code's and VASP's mean charges of an element differed by 0.01 e in the median, and by about 0.3 e at most, in perchlorates, where our DFT code's match a calculation with all the electrons."}, "notes": ["A Bader charge is not an oxidation state: in a salt it's usually smaller, and in an alloy it also counts how the atoms share the space.", "Our own script averages the atoms' charges, and gives any maximum of the density on a bond between two like atoms of a non-metal or metalloid to those atoms.", "Electrons between the atoms, as in an electride, count as an atom's unless the density has a maximum there."], "values": {"mean_charges_e": {"V": 1.23, "Ga": -0.63, "Si": -0.79, "C": -1.76}, "mean_basin_volumes_Å3": {"V": 9.1, "Ga": 17.7, "Si": 16.8, "C": 10.5}}, "structure": {"cell": {"a": 2.93, "c": 12.349}, "sites": [["V", "2g", 0, 0, 0.3472], ["V", "2h", "1/3", "2/3", 0.1685], ["Ga", "1a", 0, 0, 0], ["Si", "1d", "1/3", "2/3", 0.5], ["C", "2i", "2/3", "1/3", 0.2561]], "relaxed_in": "r²SCAN", "starting_structure": "a calculated one, made by putting other elements into a structure from the Materials Project or the Crystallography Open Database and relaxing it with the learned potential PET-OMat"}, "ground_state": {"method": "r²SCAN", "program": "our DFT code", "energy_above_hull_meV_per_atom": 22, "magnetic_order": "none"}, "run_times": {"this_property": ["Our DFT code, r²SCAN single point with Bader charges (8 atoms, 1,156 k-points): 26 s on 4 vCPUs (AMD EPYC)."]}}